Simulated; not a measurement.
{"formula": "CeEuAu2", "space_group": "P2_1/m", "property": "Mössbauer parameters", "of": {"nucleus": "197Au"}, "method": {"name": "r²SCAN", "program": "dft", "known_error": "Those of linear gold(I) were 11 to 38% too small, and those of square-planar gold(III) up to 1.9 mm/s off, most of all where the measured one is near zero. These runs use the DFT code's usual PAW data, as the ground state did."}, "notes": ["The hyperfine field rests on the calculated magnetic order, leaves out its orbital and dipolar parts, which can be as large, and isn't given as a value. It has hardly been tested at this nucleus, and may be several times off.", "Spin–orbit coupling is left out, which can move the gradients at and beside Ce, Eu and Au. In our tests it moved some heavy elements' by next to nothing, and Bi's in Bi₂Se₃ by over half.", "The gradients are those of the magnetic state, whose order, uneven filling of the orbitals or slight distortion can give a site a gradient or an asymmetry that the structure's symmetry forbids.", "Where the asymmetry is near 1, the signs and Vzz's axis say little.", "The line was fitted to shifts from −1.47 to +2.45 mm/s, so one outside that range may be further off.", "The remaining notes are on the crystal's structure and ground state.", "r²SCAN leaves the 4f electron of trivalent Ce at the Fermi level, which can make an insulator a metal. A partly filled 4f shell has several states in r²SCAN, and a calculation can end in one that is up to 0.1 eV per atom above the lowest. r²SCAN puts Eu's filled 4f levels too high, which narrows the gap of a compound of divalent Eu or closes it, and its volume can be 5% too small.", "r²SCAN can give a metal moments that are too large, or that the real one lacks, and can choose the wrong order."], "caution": "The crystal's structure or ground state is in some doubt; see the notes after the results.", "values": {"sites": {"Au1": {"isomer_shift_mm_per_s": null, "quadrupole_splitting_mm_per_s": 1.61, "Vzz_1e21_V_per_m2": 14.5, "asymmetry": 0.54, "Vzz_axis": "at 89° to its shortest bond (to Au)", "contact_hyperfine_field_T": null}, "Au2": {"isomer_shift_mm_per_s": null, "quadrupole_splitting_mm_per_s": -1.82, "Vzz_1e21_V_per_m2": -15.4, "asymmetry": 0.83, "Vzz_axis": "along b", "contact_hyperfine_field_T": null}}}, "structure": {"cell": {"a": 5.897, "b": 4.8, "c": 7.592, "beta": 91.86}, "sites": [["Ce", "2e", 0.1451, 0.25, 0.3153], ["Eu", "2e", 0.3549, 0.25, 0.8136], ["Au", "2e", 0.656, 0.25, 0.4649], ["Au", "2e", 0.8561, 0.25, 0.9565]], "relaxed_in": "r²SCAN", "starting_structure": "a calculated one from the Open Quantum Materials Database"}, "ground_state": {"method": "r²SCAN", "program": "dft", "energy_above_hull_meV_per_atom": 8, "magnetic_order": "ferromagnetic"}, "notes_on_the_results": {"notes": ["The parameters are for atoms at rest. Velocities are for the γ ray of 77.3 keV. The splitting has the sign of eQVzz, for the ground level's tabulated quadrupole moment Q of +547 mb (Stone, IAEA, INDC(NDS)-0833, 2021). A site's number counts its element's sites in the structure's order.", "At Au1 the isomer shift comes out as +7.06 mm/s.", "At Au1 the calculation gives a contact hyperfine field of −46.2 T, counted as positive along the crystal's net spin moment.", "At Au2 the isomer shift comes out as +7.07 mm/s.", "At Au2 the calculation gives a contact hyperfine field of −75.3 T, counted as positive along the crystal's net spin moment.", "By Löwdin's projections in the DFT code, Au1's d orbitals hold 9.58 electrons, and dxy + dx²−y² − (dxz + dyz)/2 − dz² is −0.02, with z along the axis of Vzz; Au2's d orbitals hold 9.61 electrons, and dxy + dx²−y² − (dxz + dyz)/2 − dz² is +0.01, with z along the axis of Vzz. These counts move charge from anions to cations, so they compare only between sites with like neighbours, and to about 0.03 electron. A positive imbalance makes Vzz more positive, but uneven p orbitals, which aren't counted, often outweigh it.", "The isomer shift is against a source in Pt, from the density at the nucleus by a straight line that is fitted to the measured shifts of 12 sites. It misses those by nearly a fifth of their range, so the shift isn't given as a value.", "The remaining notes are on the crystal's structure and ground state.", "A further run with spin–orbit coupling ended with markedly other moments than the ground state's, which may or may not be the coupling's doing."]}, "run_times": {"this_property": ["r²SCAN single point with electric field gradients (8 atoms, 1,848 k-points, spin-polarised): 4.5 min on 16 vCPUs (Intel Xeon).", "r²SCAN single point with electric field gradients on a coarser k-mesh as a check (8 atoms, 864 k-points, spin-polarised): 1.7 min on 16 vCPUs (Intel Xeon).", "r²SCAN single point (8 atoms, 420 k-points, spin-polarised): 5.8 min on 16 vCPUs (Intel Xeon).", "Together these used 3.2 vCPU-hours."]}}